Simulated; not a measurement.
{"formula": "Y3NiGa2Al3", "space_group": "P-62m", "property": "electric field gradients and quadrupole couplings", "method": {"name": "r²SCAN", "program": "our DFT code", "known_error": "In our tests on 74 crystals, 83 quadrupole couplings of various elements lay typically 10% from the measured ones, and within 25% four times in five, though small ones can be far off."}, "notes": ["The gradients are for atoms at rest. Vzz is the tensor's principal value of largest size. A coupling is the size of eQVzz/h, for the isotope's tabulated quadrupole moment Q (Stone, IAEA, INDC(NDS)-0833, 2021).", "The gradient at Ni is less sure than the known error says. In our repeats of gradients over 0.3 × 10²¹ V/m² that passed our other checks, our DFT code's and VASP's sizes differed by over a quarter at 17 of 48 sites of Ni and 12 of 44 of Ir, against 4% of all others."], "caution": "Some of these results are doubtful; see the notes after them.", "structure": {"cell": {"a": 6.908, "c": 4.235}, "sites": [["Y", "3f", 0.4076, 0, 0], ["Ni", "1a", 0, 0, 0], ["Ga", "2d", "1/3", "2/3", 0.5], ["Al", "3g", 0.7697, 0, 0.5]], "relaxed_in": "r²SCAN", "starting_structure": "a guess, made by putting other elements into another crystal's structure, and relaxing or resizing it with learned potentials"}, "values": {"sites": {"Y": {"Vzz_1e21_V_per_m2": -4.29, "asymmetry": 0.09}, "Ni": {"Vzz_1e21_V_per_m2": 2.39, "asymmetry": 0.0, "isotope": "61Ni", "quadrupole_coupling_size_MHz": 9.37, "highest_NQR_line_MHz": 4.69}, "Ga": {"Vzz_1e21_V_per_m2": -7.98, "asymmetry": 0.0, "isotope": "69Ga", "quadrupole_coupling_size_MHz": 33.0, "highest_NQR_line_MHz": 16.5}, "Al": {"Vzz_1e21_V_per_m2": -1.46, "asymmetry": 0.25, "Vzz_axis": "along c", "isotope": "27Al", "quadrupole_coupling_size_MHz": 5.16, "highest_NQR_line_MHz": 1.53}}}, "ground_state": {"method": "r²SCAN", "program": "our DFT code", "energy_above_hull_meV_per_atom": 0, "magnetic_order": "none"}, "notes_on_the_results": {"notes": ["By Löwdin's projections, Al's p orbital along the axis of Vzz holds 0.92 electrons, and the two across it 0.72 each on average. These counts move charge from anions to cations, so they compare only between sites with like neighbours, and to about 0.03 electron. In our tests such counts followed large changes of a gradient, but not always those of about 10%.", "At Y, Ni and Ga, a coarser mesh of k-points may change the gradient by up to a quarter, or by 0.04 × 10²¹ V/m² where it is small."]}, "run_times": {"this_property": ["Our DFT code, r²SCAN single point with electric field gradients (9 atoms, 2,736 k-points): 15 s on 16 vCPUs (AMD EPYC).", "Our DFT code, r²SCAN single point with electric field gradients (9 atoms, 1,215 k-points): 25 s on 4 vCPUs (AMD EPYC).", "Our DFT code, r²SCAN single point (9 atoms, 588 k-points): 22 s on 4 vCPUs (AMD EPYC).", "Together these used 7.1 vCPU-minutes."]}}